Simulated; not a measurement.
{"formula": "CoNi5Ir2", "space_group": "Pbam", "property": "orbital make-up of the electronic states", "method": {"name": "r²SCAN, with Löwdin's projections of the states", "program": "our DFT code", "known_error": "In our tests on 61 crystals, our DFT code and VASP agreed within 0.05 eV on a centre and 1 point on a share nine times in ten, but another choice of orbitals often changes a share by 10 to 60% of itself, and typically moves a centre by 0.1 eV, or by 0.3 for an early metal's d and 0.7 for a metal's p."}, "notes": ["Our DFT code projects the states on free atoms' orbitals, made orthogonal by Löwdin's method, and our own script averages over energy, so counts and shares are approximate.", "A shell's centre is the mean energy of the middle 80% of its filled states, over all its element's atoms, and its marks are the means around their 10% and 90% points. Its count includes its share of the bonds, so a formally empty shell has one too.", "Energies are from the Fermi level, and states are counted down to −12 eV. A shell may have gaps between its marks, so its centre is a mean and needn't be a level. Weight in a distant band can pull a mark far out, and the centre too.", "Densities of states are of both spins, and are converged to about 5%, except beside narrow peaks and in dips. Those at the Fermi level are averaged over about 0.1 eV, so beside a steep edge they take in its tail.", "The rest of the states lies in shells that aren't named, such as most elements' outer s, or in no orbital, as between the atoms. Most metals' empty p shells aren't projected on, so their neighbours' counts and shares take in part of that weight.", "These states are calculated without spin–orbit coupling, which would split Ir 5d.", "The remaining notes are on the crystal's structure and ground state.", "r²SCAN puts the magnetic metals Cr, Fe and Co too low in energy beside many of their compounds, so one that has been made can seem unstable, most of all where that element is among its competing phases.", "The magnetic orders were compared without spin–orbit coupling, which is strong on Ir, and can change which is lowest.", "r²SCAN can give a metal moments that are too large, or that the real one lacks, and can choose the wrong order."], "values": {"filled_shells": {"Co 3d": {"electrons_per_atom": 7.6, "centre_eV": -3.13, "lower_mark_eV": -5.4, "upper_mark_eV": -0.9}, "Ni 3d": {"electrons_per_atom": 8.7, "centre_eV": -2.41, "lower_mark_eV": -4.6, "upper_mark_eV": -0.8}, "Ir 5d": {"electrons_per_atom": 8.1, "centre_eV": -3.41, "lower_mark_eV": -5.7, "upper_mark_eV": -0.7}}, "states_at_the_fermi_level_per_eV_per_atom": 1.0, "mean_states_per_eV_per_atom_in_ranges_from_the_fermi_level": {"−1.5 to 0 eV": 1.5, "−0.3 to 0 eV": 0.99, "0 to 0.3 eV": 1.08, "0 to 1.5 eV": 0.83}, "shares_at_the_fermi_level_percent": {"Ni 3d": 57, "Ir 5d": 26, "Co 3d": 8, "the rest": 9}, "states_at_the_fermi_level_per_eV_per_atom_of_its_element": {"Co 3d": 0.66, "Ni 3d": 0.91, "Ir 5d": 1.03}}, "structure": {"cell": {"a": 5.109, "b": 10.226, "c": 3.582}, "sites": [["Co", "2a", 0, 0, 0], ["Ni", "2c", 0, 0.5, 0], ["Ni", "4g", 0.0101, 0.2483, 0], ["Ni", "4h", 0.2428, 0.626, 0.5], ["Ir", "4h", 0.2433, 0.8759, 0.5]], "relaxed_in": "r²SCAN", "starting_structure": "a calculated one from the Alexandria database"}, "ground_state": {"method": "r²SCAN", "program": "our DFT code", "energy_above_hull_meV_per_atom": 34, "magnetic_order": "ferromagnetic"}, "notes_on_the_results": {"notes": ["Within 1.5 eV of the Fermi level the density of states, per eV and atom and averaged over about 0.1 eV, is highest (2.25) at the lower end of that range. Within 1.5 eV of the Fermi level it is lowest (0.38) at the upper end of that range."]}, "run_times": {"this_property": ["Our DFT code, r²SCAN single point with density of states (16 atoms, 280 k-points, 1,638-point k-mesh for the density of states, spin-polarised): 3.1 min on 16 vCPUs (Intel Xeon)."]}}